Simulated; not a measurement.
{"formula": "AlPO4", "space_group": "P3_121", "property": "point defect", "of": {"defect": "O vacancy", "site": ["O", "6c", 0.1229, 0.7069, 0.2694]}, "method": {"name": "HSE06 supercell at one k-point, with the atoms held where r²SCAN left them after a search in PBEsol, and corrected for its size", "program": "VASP 6.6.1, with our DFT code for the band gap and the permittivities, and pydefect 0.10.1 for the correction", "known_error": "Seven anion vacancies' levels were 0.5 eV from measured ones on average."}, "notes": ["Only the nearest neighbours are listed, so longer bonds may be left out.", "The remaining notes are on the crystal's structure and ground state.", "The gap in r²SCAN is typically 20 to 30% too narrow, by our tests."], "caution": "Some of these results are doubtful; see the notes after them.", "structure": {"cell": {"a": 4.952, "c": 10.972}, "sites": [["Al", "3a", 0.4658, 0, "1/3"], ["P", "3b", 0.4659, 0, "5/6"], ["O", "6c", 0.1229, 0.7069, 0.2694], ["O", "6c", 0.1557, 0.7413, 0.7833]], "relaxed_in": "r²SCAN", "starting_structure": "a measured one from the Crystallography Open Database"}, "values": {"host_band_gap_eV": 7.71, "stable_charges": [2, 0], "further_charges_may_be_stable": true, "transition_levels": [{"charges": "+2/0", "above_valence_band_eV": 2.54, "below_conduction_band_eV": 5.17}]}, "ground_state": {"method": "r²SCAN", "program": "our DFT code", "energy_above_hull_meV_per_atom": 0, "magnetic_order": "none"}, "notes_on_the_results": {"notes": ["Charges from +2 to 0 were calculated, in a supercell of 72 atoms whose images lie 9.9 Å apart. There, at one mean-value k-point, away from Γ, VASP relaxed nine defect structures with PBEsol, and then, with r²SCAN, the best at each charge that the defect held. A relaxation stops, often at its first step in the second functional, once it is predicted to gain under 4 meV more in the first or 8 meV in the second, and that gain is counted. One that runs out of steps may have up to 50 meV left. The size correction (after Kumagai and Oba) uses a static permittivity of 4.5. Of two sites it is on the one that is lowest at a charge of +2, by 0.69 eV in PBEsol. Its other charges were started only there, and on another site its levels may differ.", "VASP then ran HSE06 on three of the defect's structures and on the perfect cell, with the atoms held. Those are the states that were stable in r²SCAN or might become so, and the hybrid hasn't tested any other charge. The valence-band top is the perfect cell's highest level, moved by r²SCAN's step from its k-point to the true top, and the gap of 7.7 eV is HSE06's by our DFT code.", "As the Fermi level rises through the gap, the defect's charge goes from +2 to 0. (+2/0) lies 2.54 eV above the valence-band top and 5.17 eV below the conduction-band bottom. It takes more than one electron at once (negative U), and there the charge +1 lies 0.96 eV higher. No negative state was found to be stable in the gap.", "Counting from the valence-band top, the study from r²SCAN's energies, in the same gap, has (+2/0) at 2.52 eV.", "At a charge of +2, one P atom nearby moves 1.4 Å away from the site, and then has 4 O at 1.49 to 1.75 Å. At a charge of 0, its nearest P (at first 1.53 Å away) moves about 0.4 Å inwards, and its nearest Al (at first 1.74 Å away) moves about 0.15 Å inwards.", "At a charge of 0 at least one starting structure didn't settle, or rearranged the whole cell, and is left out. No run was made at a negative charge, since the search stops where PBEsol shows no level of the defect's own for more electrons, so such a state isn't ruled out.", "HSE06 often makes so wide a gap too narrow, by a few tenths of an eV or, in the widest, by over 2 eV, so levels may lie further from one edge or both than is given, and one just inside the true gap may be missed."]}, "run_times": {"this_property": ["Our DFT code, r²SCAN single point (18 atoms, 75 k-points): 11 s on 4 vCPUs (AMD EPYC).", "Our DFT code, HSE06 single point with band energies (18 atoms, 36 k-points, bands at 1 k-point): 36 s on 16 vCPUs (AMD EPYC).", "Our DFT code, r²SCAN single point with band energies (18 atoms, 108 k-points, bands at 4 k-points): 8 s on 4 vCPUs (AMD EPYC).", "Our DFT code, r²SCAN DFPT Γ-point phonons, permittivity and Born charges with their ground state (18 atoms, 75 k-points, further k-points of its own for the field's response): 34 s on 16 vCPUs (AMD EPYC).", "pydefect, finite-size charge corrections, 9 runs: 2 to 5 s each on 4 vCPUs (AMD EPYC), summing to 22 s.", "Its runs, timed or not, include those on the perfect crystal, and the semilocal search for the defect's structures."]}}